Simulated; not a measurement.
{"formula": "K2Sb2SeS3", "space_group": "P1", "property": "band gap", "method": {"name": "HSE06, without phonons or spin–orbit coupling, but for the values that name the coupling", "program": "dft", "known_error": "In our tests on 150 semiconductors to which it gave 1 to 4 eV, HSE06 missed the measured gap by 0.3 eV on average, and was up to about 1 eV too narrow in ionic ones."}, "notes": ["HSE06's band edges were sought on its k-mesh, at points where the ground state's bands lie at or near their edges, and where its own levels pointed to a narrower gap. So a place that symmetry doesn't fix is usually taken from those bands, and is only rough.", "The change that spin–orbit coupling makes to the gap is from HSE06 made self-consistent with it.", "Coordinates of k are in the reciprocal axes of the conventional cell."], "structure": {"cell": {"a": 6.28, "b": 6.396, "c": 6.95, "alpha": 112.73, "beta": 110.65, "gamma": 91.19}, "sites": [["K", "1a", 0, 0, 0], ["K", "1a", 0.2871, 0.7205, 0.5068], ["Sb", "1a", 0.5465, 0.4517, 0.9992], ["Sb", "1a", 0.7295, 0.2581, 0.483], ["Se", "1a", 0.9428, 0.4864, 0.9687], ["S", "1a", 0.362, 0.2305, 0.5257], ["S", "1a", 0.5062, 0.081, 0.0167], ["S", "1a", 0.767, 0.6306, 0.4644]], "relaxed_in": "r²SCAN+rVV10", "starting_structure": "a calculated one from the Open Quantum Materials Database"}, "values": {"band_gap_eV": 2.04, "gap_type": "indirect", "valence_top_at": "zone-boundary point k = (0.5, −0.5, 0)", "conduction_bottom_at": "near k = (0.51, 0.52, −0.3)", "least_direct_gap_eV": 2.14, "least_direct_gap_at": "zone-boundary point k = (0.5, −0.5, 0)", "band_gap_with_spin_orbit_eV": 2.0, "gap_type_with_spin_orbit": "indirect, but nearly direct", "least_direct_gap_with_spin_orbit_eV": 2.03}, "ground_state": {"method": "r²SCAN+rVV10", "program": "dft", "energy_above_hull_meV_per_atom": 4, "band_gap_eV": 1.57, "band_gap_with_spin_orbit_eV": 1.54, "magnetic_order": "none"}, "run_times": {"this_property": ["HSE06 single point with band energies, 2 runs (8 atoms): 10 s (3×3×3 k-mesh, bands at 2 k-points) and 29 s (48 k-points, bands at 6 k-points) on 16 vCPUs.", "HSE06+SOC single point with band energies (8 atoms, 3×3×3 k-mesh, bands at 2 k-points): 60 s on 16 vCPUs (AMD EPYC).", "Together these used 26 vCPU-minutes."]}}